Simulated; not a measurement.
{"material": "amorphous SiO₂/largely crystalline HfO₂ with an oxide layer of 50% Dy and 50% Ti", "family": "dipole layers between amorphous silica and largely crystalline hafnia", "design": {"dopant": "Dy", "codopant": "Ti", "share": 50}, "added_cations_1e14_per_cm2": {"Dy": 3.63, "Ti": 3.63}, "method": "Learned potentials made this structure. NEP89 quenched the two films, and PET-MAD relaxed them, and then, with every mass set to 25 u, melted the middle of the stack at 5000 K, held it at 3200 K for 4.5 ps, cooled it to 1400 K in 9 ps and then to 100 K, and relaxed it. r²SCAN in our DFT code at 500 eV (PAW, Γ point, dipole correction) then relaxed it for up to 12 steps, towards 0.12 eV/Å. Atoms tagged 0 stayed where the potentials put them, and those tagged 2 moved as one body. The undoped stacks' and crystalline oxides' values were calculated beforehand in our DFT code, with the same PAW files. A threshold shift is the vacuum step of a blank, which is the same stack with a layer of HfO₂, less this stack's. The learned potential is poor for open 4f shells, so it melted Y in place of Dy, and only the DFT relaxation tells the two apart. There Dy is trivalent, with its 4f electrons held in the core, so their levels are left out of the gap.", "check_against_measurements": "This method missed its check: for six elements, differences between mean shifts were 0.32 V off, where 0.25 was allowed and predicting no change gives 0.44. That supports a large change's direction, and not its size. The other quantities are unchecked. Measured with Dy alone, in other stacks: about −0.25 V from a 1 nm cap, of which an unknown share reached the interface (Van Elshocht et al., Journal of Vacuum Science and Technology B 27, 209, 2009). Measured with Ti alone, in other stacks: about +0.25 V for 1 nm of its oxide (Maeng et al., Applied Physics Letters 96, 082905, 2010).", "limits": "There is no silicon channel, gate metal or fixed charge, and the layer was put at the interface by hand. The potentials have no explicit long-range electrostatics. PET-MAD's energies favour large dipoles more than r²SCAN's do, so it probably exaggerates differences between layers. The slab's free faces can set its gap. The melt's height is fixed by an assumed volume for each oxide, which the added thickness mostly repeats.", "note": "This is one small glass. Its step scatters from glass to glass by 0.6 to 1.2 V, depending on the layer, so only the mean of many is a prediction. A state's shares are as our DFT code divides it among the atoms, and another division would give other shares.", "caution": "Some of these results are doubtful; see the notes after them.", "zero_of_the_shifts": "The blank only adds HfO₂ to HfO₂, which should shift nothing, yet its vacuum step lies 0.26 ± 0.05 V from that of the stack with no layer, for an unknown cause. So the zero of these shifts is unsure by about that much, and those from the blank were mostly more negative than the measured ones. This layer's mean shift is negative from the blank and positive from the stack with no layer, so the calculation doesn't show which way it moves a threshold.", "threshold_shift_of_all_cells_V": {"mean": -0.219, "standard_error": 0.068, "cells": 127, "mean_from_the_stack_with_no_layer": 0.053}, "r2SCAN": {"vacuum_step_hafnia_less_silica_eV": -1.234, "slab_gap_eV": 3.278, "highest_filled_state_shares": {"Si": 0.01, "O": 0.94, "Hf": 0.02, "Dy": 0.01, "Ti": 0.02}, "lowest_empty_state_shares": {"Si": 0.0, "O": 0.23, "Hf": 0.04, "Dy": 0.02, "Ti": 0.71}, "threshold_shift_V": -0.393, "largest_force_left_eV_per_angstrom": 0.088, "dopants": {"Dy": {"effective_coordination_number": 5.31, "oxygen_bond_angstrom": 2.268, "share_of_its_oxygens_on_Si": 0.43, "share_of_its_oxygens_on_Hf": 0.43}, "Ti": {"effective_coordination_number": 4.35, "oxygen_bond_angstrom": 1.885, "share_of_its_oxygens_on_Si": 0.21, "share_of_its_oxygens_on_Hf": 0.68}}, "Si_O_Si_bridges": 44, "oxygens_on_one_Si": 8, "O_O_bonds": 0}, "structure_from_the_learned_potentials": {"cell_angstrom": [10.5, 10.5, 29.0], "elements": "Si Si O O Si O O Si O Si Si Si O O O O Si Si O O O O Si O O O O O Si O Si O O O O O Si O Si O Si O O O O O O O O O Si O Si Si Si Si O Si O O O O O Si Si O O O O O O Si O O O O O O Hf O O O O O Hf O O Hf O Hf O O Hf O O O Hf Hf O Hf Hf O O Hf O O O O Hf Hf O Hf Hf Hf O O O O Hf O O O O O O O Hf O Hf Hf O O Hf O O O O Hf Hf Hf O Hf O O O O Dy O O Dy O O O O O Ti O O Ti O O Ti Dy Dy Ti O", "tags": "1001111011100101110100101010010110101001110001111110100011100001001110101122122121122222211111211212222112122221212111122211111121222121212111221111111111111111111111", "positions_angstrom": [[8.574, 8.149, 12.708], [10.06, 7.42, 6.299], [2.42, 7.739, 7.437], [3.58, 8.11, 9.788], [0.882, 0.843, 14.847], [0.646, 3.385, 9.514], [6.14, 5.619, 10.122], [6.4, 3.985, 6.845], [5.569, 10.149, 10.572], [2.423, 1.449, 12.205], [8.121, 2.376, 11.584], [7.18, 6.887, 5.993], [9.618, 8.591, 7.351], [3.902, 1.612, 12.737], [2.889, 2.609, 8.362], [0.7, 9.512, 9.92], [0.408, 3.301, 11.129], [7.449, 4.798, 9.586], [6.654, 5.325, 5.903], [10.434, 4.757, 11.607], [2.307, 5.9, 5.642], [6.117, 7.909, 5.262], [4.95, 5.013, 11.104], [0.992, 3.598, 6.836], [4.186, 4.041, 10.027], [8.722, 7.001, 5.433], [0.235, 7.076, 10.493], [6.251, 1.048, 8.409], [8.091, 9.01, 7.716], [5.583, 4.462, 12.486], [3.432, 8.661, 8.288], [2.27, 0.791, 10.69], [1.605, 0.534, 13.379], [0.709, 1.144, 8.283], [7.648, 3.591, 10.627], [4.889, 4.062, 7.415], [9.641, 6.009, 11.015], [2.571, 5.163, 8.116], [4.986, 8.916, 5.887], [2.096, 8.223, 11.947], [1.634, 0.196, 9.304], [10.084, 8.828, 12.347], [0.806, 8.001, 5.395], [0.138, 6.085, 7.06], [6.625, 2.439, 6.264], [6.001, 10.14, 13.403], [7.628, 1.061, 10.787], [8.732, 6.597, 12.225], [9.739, 2.255, 11.513], [8.752, 5.733, 9.705], [3.554, 7.673, 11.328], [2.778, 10.134, 8.28], [0.639, 8.473, 11.138], [1.266, 2.675, 8.17], [3.678, 4.028, 8.482], [6.469, 0.862, 6.784], [3.77, 6.102, 11.47], [5.945, 9.417, 11.968], [7.528, 2.484, 13.072], [7.447, 4.266, 8.045], [7.717, 10.283, 6.728], [4.834, 8.659, 7.493], [3.55, 8.438, 5.2], [6.815, 0.234, 9.698], [1.484, 5.181, 6.89], [7.299, 7.582, 7.478], [1.697, 2.89, 12.005], [7.798, 9.54, 9.194], [0.031, 2.154, 14.882], [5.354, 0.035, 5.86], [4.737, 8.334, 12.219], [2.321, 7.546, 5.823], [3.523, 8.984, 14.993], [5.084, 8.004, 19.682], [3.634, 4.401, 23.748], [6.079, 7.895, 23.796], [7.803, 1.0, 20.125], [6.399, 6.143, 21.984], [7.516, 0.896, 22.264], [10.44, 6.26, 18.072], [3.678, 6.14, 21.788], [7.451, 9.789, 18.265], [7.815, 5.983, 18.166], [8.933, 9.643, 21.787], [7.516, 4.394, 22.27], [8.887, 7.896, 23.745], [3.633, 0.896, 23.739], [2.268, 7.892, 22.266], [6.074, 0.891, 23.789], [1.041, 4.338, 18.198], [5.027, 0.573, 19.187], [8.31, 5.045, 15.029], [9.024, 9.76, 19.636], [7.758, 4.337, 20.161], [8.881, 0.898, 23.74], [8.312, 8.008, 16.679], [9.612, 6.295, 15.97], [10.181, 6.143, 23.373], [10.062, 10.153, 17.759], [2.268, 4.395, 22.27], [4.932, 9.641, 23.368], [6.398, 2.646, 21.982], [1.153, 9.644, 21.986], [6.417, 4.408, 18.613], [1.052, 8.031, 16.629], [6.078, 4.39, 23.8], [0.175, 6.748, 14.455], [8.926, 2.649, 21.788], [4.93, 6.142, 23.376], [2.264, 0.895, 22.268], [3.677, 2.651, 21.789], [9.163, 6.226, 19.667], [7.519, 7.893, 22.27], [3.808, 2.698, 19.621], [1.148, 6.143, 21.979], [10.37, 0.861, 19.927], [2.409, 6.058, 18.169], [7.794, 7.867, 20.055], [9.1, 2.576, 19.649], [8.885, 4.401, 23.746], [3.68, 9.641, 21.783], [1.147, 2.644, 21.978], [2.558, 0.91, 20.096], [2.522, 7.852, 20.064], [2.526, 4.362, 20.094], [5.232, 2.816, 18.129], [1.224, 0.938, 18.364], [6.2, 3.446, 15.258], [10.18, 9.643, 23.375], [3.852, 6.13, 19.626], [0.829, 7.891, 23.796], [0.824, 0.895, 23.797], [4.93, 2.644, 23.375], [5.016, 4.41, 20.053], [0.828, 4.391, 23.796], [10.25, 4.377, 19.741], [3.637, 7.894, 23.738], [3.844, 9.578, 19.742], [10.178, 2.644, 23.373], [6.59, 7.777, 18.256], [5.008, 0.776, 16.161], [6.392, 1.091, 17.741], [6.404, 9.642, 21.976], [8.927, 6.146, 21.787], [1.975, 0.622, 16.084], [2.642, 9.683, 18.089], [1.349, 8.434, 14.407], [10.38, 2.47, 17.974], [10.325, 8.1, 19.61], [5.605, 1.721, 13.984], [5.312, 6.061, 18.13], [8.106, 8.36, 14.214], [10.362, 10.018, 15.042], [7.855, 0.715, 16.113], [7.386, 8.711, 11.745], [8.944, 9.748, 16.347], [7.751, 2.764, 17.985], [10.498, 4.517, 16.447], [6.59, 4.788, 14.162], [5.779, 6.255, 14.684], [2.383, 2.669, 18.162], [1.268, 7.623, 18.324], [5.89, 8.335, 14.856], [8.923, 3.0, 15.905], [3.689, 9.993, 16.425], [5.266, 8.781, 16.971]]}, "structure_after_r2SCAN": {"cell_angstrom": [10.5, 10.5, 29.0], "elements": "Si Si O O Si O O Si O Si Si Si O O O O Si Si O O O O Si O O O O O Si O Si O O O O O Si O Si O Si O O O O O O O O O Si O Si Si Si Si O Si O O O O O Si Si O O O O O O Si O O O O O O Hf O O O O O Hf O O Hf O Hf O O Hf O O O Hf Hf O Hf Hf O O Hf O O O O Hf Hf O Hf Hf Hf O O O O Hf O O O O O O O Hf O Hf Hf O O Hf O O O O Hf Hf Hf O Hf O O O O Dy O O Dy O O O O O Ti O O Ti O O Ti Dy Dy Ti O", "tags": "1001111011100101110100101010010110101001110001111110100011100001001110101122122121122222211111211212222112122221212111122211111121222121212111221111111111111111111111", "positions_angstrom": [[8.525, 8.251, 12.524], [10.06, 7.42, 6.299], [2.42, 7.739, 7.437], [3.597, 8.051, 9.756], [0.709, 0.948, 14.5], [0.613, 3.434, 9.464], [6.127, 5.598, 10.12], [6.4, 3.985, 6.845], [5.48, 10.103, 10.385], [2.416, 1.505, 12.061], [8.145, 2.358, 11.561], [7.18, 6.887, 5.993], [9.618, 8.591, 7.351], [3.886, 1.686, 12.591], [2.889, 2.609, 8.362], [0.714, 9.444, 9.781], [0.356, 3.298, 11.065], [7.441, 4.785, 9.581], [6.654, 5.325, 5.903], [10.269, 4.692, 11.612], [2.307, 5.9, 5.642], [6.117, 7.909, 5.262], [4.927, 4.987, 11.074], [0.992, 3.598, 6.836], [4.166, 4.017, 10.021], [8.722, 7.001, 5.433], [0.256, 6.985, 10.458], [6.251, 1.048, 8.409], [8.091, 9.01, 7.716], [5.535, 4.351, 12.428], [3.432, 8.661, 8.288], [2.258, 0.799, 10.594], [1.546, 0.558, 13.13], [0.709, 1.144, 8.283], [7.649, 3.569, 10.608], [4.889, 4.062, 7.415], [9.596, 5.996, 10.99], [2.571, 5.163, 8.116], [4.986, 8.916, 5.887], [2.058, 8.216, 11.845], [1.616, 0.181, 9.253], [10.02, 8.902, 12.115], [0.806, 8.001, 5.395], [0.138, 6.085, 7.06], [6.625, 2.439, 6.264], [5.932, 10.288, 13.175], [7.473, 1.058, 10.864], [8.639, 6.685, 12.096], [9.74, 2.163, 11.361], [8.731, 5.732, 9.662], [3.527, 7.652, 11.298], [2.778, 10.134, 8.28], [0.623, 8.428, 11.0], [1.266, 2.675, 8.17], [3.678, 4.028, 8.482], [6.469, 0.862, 6.784], [3.779, 6.089, 11.481], [5.858, 9.468, 11.811], [7.672, 2.531, 13.09], [7.447, 4.266, 8.045], [7.717, 10.283, 6.728], [4.834, 8.659, 7.493], [3.55, 8.438, 5.2], [6.802, 0.232, 9.675], [1.484, 5.181, 6.89], [7.299, 7.582, 7.478], [1.684, 2.944, 11.89], [7.852, 9.588, 9.189], [-0.059, 2.296, 14.459], [5.354, 0.035, 5.86], [4.69, 8.369, 12.177], [2.321, 7.546, 5.823], [3.358, 9.086, 14.638], [4.835, 7.995, 19.236], [3.351, 4.437, 23.225], [5.796, 7.932, 23.273], [7.485, 1.072, 19.539], [6.116, 6.18, 21.461], [7.233, 0.932, 21.741], [10.275, 6.262, 17.708], [3.395, 6.176, 21.265], [7.189, 9.788, 17.813], [7.613, 5.971, 17.656], [8.65, 9.679, 21.264], [7.234, 4.431, 21.747], [8.604, 7.932, 23.222], [3.35, 0.932, 23.216], [1.985, 7.929, 21.742], [5.791, 0.927, 23.266], [0.857, 4.361, 17.761], [4.737, 0.593, 18.694], [8.203, 5.223, 14.622], [8.788, 9.792, 19.117], [7.496, 4.39, 19.643], [8.598, 0.934, 23.217], [8.068, 8.023, 16.332], [9.576, 6.427, 15.592], [9.898, 6.179, 22.85], [9.792, 10.219, 17.273], [1.985, 4.431, 21.747], [4.65, 9.678, 22.844], [6.115, 2.682, 21.458], [0.87, 9.68, 21.463], [6.183, 4.429, 18.05], [0.618, 8.054, 16.207], [5.795, 4.427, 23.276], [0.067, 6.846, 14.009], [8.644, 2.685, 21.264], [4.647, 6.178, 22.852], [1.981, 0.932, 21.745], [3.394, 2.688, 21.266], [8.899, 6.195, 19.185], [7.236, 7.929, 21.746], [3.584, 2.707, 19.113], [0.866, 6.179, 21.456], [10.084, 0.902, 19.446], [2.208, 6.15, 17.65], [7.548, 7.868, 19.555], [8.881, 2.622, 19.145], [8.602, 4.437, 23.222], [3.398, 9.677, 21.26], [0.864, 2.68, 21.455], [2.285, 0.928, 19.582], [2.251, 7.875, 19.581], [2.262, 4.407, 19.562], [5.046, 2.798, 17.688], [0.982, 0.975, 17.881], [6.166, 3.617, 15.172], [9.897, 9.679, 22.852], [3.636, 6.162, 19.11], [0.546, 7.928, 23.272], [0.541, 0.932, 23.274], [4.647, 2.68, 22.851], [4.762, 4.449, 19.506], [0.545, 4.428, 23.273], [10.011, 4.38, 19.282], [3.354, 7.93, 23.215], [3.612, 9.575, 19.248], [9.896, 2.68, 22.849], [6.392, 7.769, 17.801], [4.853, 0.84, 15.771], [6.276, 1.129, 17.397], [6.121, 9.678, 21.453], [8.644, 6.182, 21.264], [1.75, 0.685, 15.763], [2.366, 9.619, 17.624], [1.188, 8.58, 14.128], [10.197, 2.531, 17.494], [10.081, 8.158, 19.127], [5.595, 1.863, 13.821], [5.093, 6.1, 17.612], [8.082, 8.618, 14.013], [10.169, 10.161, 14.631], [7.6, 0.749, 15.664], [7.273, 8.718, 11.599], [8.682, 9.764, 15.826], [7.591, 2.817, 17.491], [10.369, 4.612, 15.979], [6.465, 4.966, 14.034], [5.629, 6.435, 14.472], [2.195, 2.694, 17.658], [1.034, 7.686, 17.93], [5.687, 8.517, 14.571], [8.745, 3.116, 15.393], [3.526, 10.087, 16.072], [4.992, 8.852, 16.626]]}, "notes_on_the_results": {"known_limit": "Where our DFT code holds a lanthanide's 4f shell in the core, it uses pslibrary's PAW files with an added f projector. That projector was set by agreement with VASP, so a repeat in VASP isn't wholly independent. "}, "run_times": ["melt and quench of 2 cells with the learned potential PET-MAD, 64 runs (166 atoms): 2,446 to 5,198 s each on 4 vCPUs (AMD EPYC, Intel Xeon).", "r²SCAN relaxation in our DFT code, 127 runs (166 atoms): 114 to 1,018 s each on 16 vCPUs (AMD EPYC, Intel Xeon).", "HSE06 single point in our DFT code, 4 runs (166 atoms): 541 to 1,932 s each on 16 vCPUs (AMD EPYC, Intel Xeon)."]}